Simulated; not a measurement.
{"formula": "Ag2ZnAl", "space_group": "P2/m", "property": "electric field gradients and quadrupole couplings", "method": {"name": "r²SCAN", "program": "dft", "known_error": "In our tests on 74 crystals, 83 quadrupole couplings of various elements lay typically 10% from the measured ones, and within 25% four times in five, though small ones can be far off."}, "notes": ["The gradients are for atoms at rest. Vzz is the tensor's principal value of largest size. A coupling is the size of eQVzz/h, for the isotope's tabulated quadrupole moment Q (Stone, IAEA, INDC(NDS)-0833, 2021). A site's number counts its element's sites in the structure's order."], "caution": "Some of these results are doubtful; see the notes after them.", "structure": {"cell": {"a": 4.77, "b": 2.886, "c": 4.944, "beta": 110.01}, "sites": [["Ag", "1a", 0, 0, 0], ["Ag", "1f", 0, 0.5, 0.5], ["Zn", "1e", 0.5, 0.5, 0], ["Al", "1g", 0.5, 0, 0.5]], "relaxed_in": "r²SCAN", "starting_structure": "a calculated one from the Alexandria database"}, "values": {"sites": {"Ag1": {"Vzz_1e21_V_per_m2": 0.95, "asymmetry": 0.11}, "Ag2": {"Vzz_1e21_V_per_m2": -0.82, "asymmetry": 0.65}, "Zn": {"Vzz_1e21_V_per_m2": -1.95, "asymmetry": 0.47, "isotope": "67Zn", "quadrupole_coupling_size_MHz": 5.75, "highest_NQR_line_MHz": 1.66}, "Al": {"Vzz_1e21_V_per_m2": -1.05, "asymmetry": 0.36, "Vzz_axis": "at 34° to its shortest bond (to Ag)", "isotope": "27Al", "quadrupole_coupling_size_MHz": 3.74, "highest_NQR_line_MHz": 1.09}}}, "ground_state": {"method": "r²SCAN", "program": "dft", "energy_above_hull_meV_per_atom": 37, "magnetic_order": "none"}, "notes_on_the_results": {"notes": ["By Löwdin's projections, Al's p orbital along the axis of Vzz holds 1.01 electrons, and the two across it 0.93 each on average. These counts move charge from anions to cations, so they compare only between sites with like neighbours, and to about 0.03 electron. In our tests an imbalance of under 0.2 electron followed the gradient poorly.", "At Ag1, Ag2 and Zn, a coarser mesh of k-points may change the gradient by up to a quarter, or by 0.04 × 10²¹ V/m² where it is small.", "The remaining notes are on the crystal's structure and ground state.", "Another structure of this formula, one from Alexandria in space group Pmm2, lies 11 meV per atom below the crystal."]}, "run_times": {"this_property": ["r²SCAN single point with electric field gradients, 2 runs (4 atoms): 14 s (5,880 k-points) and 59 s (15,200 k-points) on 16 vCPUs (Intel Xeon).", "r²SCAN single point (4 atoms, 3,192 k-points): 21 s on 16 vCPUs (Intel Xeon).", "Together these used 25 vCPU-minutes."]}}